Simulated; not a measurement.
{"formula": "Y2Au2Pb", "space_group": "P4_2/mnm", "property": "vacancy", "of": {"defect": "Pb vacancy", "ends_as": "Au on Pb's site beside a vacancy of Au", "charge": 0}, "method": {"name": "r²SCAN supercell, relaxed in a fixed cell", "program": "dft", "known_error": "In 25 pure metals the vacancy's energy was 0.3 eV from the measured one on average and up to 1.1 eV off; no alloy or metallic compound was checked, and of magnetic compounds only two oxides, whose O vacancies were 0.3 and 0.9 eV too high."}, "notes": ["It is in a supercell of 60 atoms that repeats every 11.0 Å.", "Its cell was run without spin, so no moment was looked for.", "In the compound the chemical potential of Pb is at most its element's, and wherever it is lower, the vacancy costs less by as much.", "The values leave out spin–orbit coupling."], "caution": "Some of these results are doubtful; see the notes after them.", "structure": {"cell": {"a": 7.992, "c": 7.488}, "sites": [["Y", "4f", 0.1573, 0.1573, 0], ["Y", "4g", 0.3178, 0.6822, 0], ["Au", "8j", 0.3742, 0.3742, 0.2219], ["Pb", "4d", 0, 0.5, 0.25]], "relaxed_in": "r²SCAN", "starting_structure": "a calculated one from the Materials Cloud three-dimensional crystals database, as copied in the data set Massive Atomic Diversity"}, "values": {"formation_energy_with_its_atom_put_in_its_element_eV": 1.76, "the_same_with_no_atom_moved_eV": 1.99, "element_as": "fcc Pb (space group Fm-3m)", "change_of_net_moment_muB": null}, "ground_state": {"method": "r²SCAN", "program": "dft", "energy_above_hull_meV_per_atom": 3, "magnetic_order": "none"}, "notes_on_the_results": {"notes": ["The energy with no atom moved is rough, since it adds the gain by relaxing as found on the relaxation's coarser k-points.", "Relaxing moves the nearest atoms: 4 Au by 0.05 to 2.72 Å inwards; 8 Y by 0.02 to 0.20 Å inwards; 2 Pb by 0.02 Å outwards on average. One Au atom moves into the empty site and leaves its own, so the defect is an antisite beside a vacancy of Au. The distances that shorten by 0.4 Å or more, to under 3.6 Å, are 2 Au–Au from 4.48 to 3.11 Å and 1 Au–Au from 6.31 to 3.55 Å.", "The final run's finer k-points raised the vacancy's energy by 0.09 eV, which is included. A learned potential (PET-OMat) gave DFT its first guess. It also pushed the atoms around this vacancy to look for other minima, and the lowest that it reached in that way led DFT to the form that counts. Such a search can miss a still lower one. Also relaxed: the same site from its first guess, 0.16 eV higher (its largest move is Pb's 0.10 Å). That comparison is only on the relaxation's coarser k-points."]}, "run_times": {"this_property": ["The learned potential PET-OMat, relaxations of a supercell with a vacancy (59 atoms, 1 defect position): 21 s on 16 vCPUs (Intel Xeon).", "r²SCAN relaxation in a fixed cell, 3 runs (16 k-points): from 81 s (59 atoms, 4 steps) to 87 s (59 atoms, 6 steps) on 16 vCPUs (AMD EPYC), summing to 4.2 min.", "r²SCAN single point, 4 runs: from 21 s (20 atoms, 288 k-points) to 4.2 min (59 atoms, 96 k-points) on 16 vCPUs (AMD EPYC), summing to 9.4 min.", "r²SCAN single point (20 atoms, 48 k-points): 29 s on 4 vCPUs (AMD EPYC).", "Together these used 3.7 vCPU-hours.", "Its runs, timed or not, include those on the perfect crystal, but not any shared ones behind its element's energy."]}}